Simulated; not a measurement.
{"series": "Wet etching of Al(OH)₂(H₂O)–NH₂, with 3 further water molecules", "what_changes": "the etchant", "about": "These values are gathered from the members' own records, and the series may have further members that aren't given here. A pair of members is compared in the methods that have both. The methods disagree on it if two put it in opposite orders, each by more than any stated margin, and it's otherwise too close to tell if one is within that margin. Signs are counted likewise. A percentage is null where the mean size is within the margin. Agreement between methods doesn't show that they're right.", "quantities": [{"quantity": "the free-energy barrier at 25 °C, in kJ/mol, as the largest rise from the separate reactants, their complex or an intermediate", "methods_and_checks": ["Each cluster is a free molecule, whose name gives the bond that breaks after a dash, or as atoms 1 and 2 of its SMILES, and one step's rate isn't a film's etch rate. The functionals' values are def2-TZVPD single points by PySCF 2.15.1, in SMD water unless another continuum is named, on B3LYP-D4's structures, which a learned potential proposed, and with B3LYP-D4's vibrations. Any CCSD(T) is Psi4 1.11's DLPNO, with MP2's correction to the basis limit and ωB97M-V's solvation. The separate reactants are the cluster alone, and the etchant with its waters, each at 1 mol/L but for water, which is pure. Every method's barrier is along the path whose top is the lowest found by ωB97M-V, though it may start from a minimum beside that path, and every method's highest free energy is on that same path, which needn't be the lowest by the other methods. These calculations missed their check against measurements. ωB97M-V's barriers are 13 kJ/mol (17%) off on average for molecules in water, and order 49 of 53 clearly different pairs rightly, but its differences are about as far off as the measured ones are large. Against films' etch rates it's 27 kJ/mol (30%) off for Si, Ge and their compounds, and 44 (54%) too low for metals' oxides. It orders only 24 of 35 clear pairs of films rightly, and wrongly makes nitride faster than silica in dilute HF, and Ge slower than Si in H₂O₂.", "A metal starts with at most four neighbours here, fewer than it has in many solids, and so may react far more easily than its film. Its levels include its uptake of water, which is taken to be fast, so they aren't like for like with a nonmetal's. It can take up only the case's own few waters, which it shares with any second metal, so it may still have too few.", {"for": ["OH⁻", "H₃O⁺ (hydrolysis)"], "about": "Water's own path also runs in such a bath, so a barrier above water's doesn't mean that this etchant slows the step."}, {"for": ["HCl", "HBr"], "about": "The etchant's parts start together, and the cost of bringing them together from a dilute bath is left out."}, {"for": ["H₂O₂, as an oxidant"], "about": "In our oxidations by peroxides, ωB97M-V is on average 14 kJ/mol (about 12% of the barrier) above CCSD(T) at 100 highest saddles whose O–O is over 1.7 Å, by up to 49, but on average level with it at 292 shorter ones. So a barrier with a long O–O is probably too high, and its choice between two mechanisms with unlike O–O lengths is unreliable."}, {"for": ["H₂O₂, as an oxidant", "Br₂, as an oxidant"], "about": "The products' complex is the lowest oxidised form that was found, which may lie further steps beyond the last saddle."}], "members": [{"member": "water", "note": "Hydrolysis. The cluster's form has NH₃(Al) and OH(Al) in place of the named form's NH₂(Al) and OH₂(Al), since none was found that is clearly lower by ωB97M-V.", "ωB97M-V": 34.3, "PBE0-D3(BJ)": 31.9, "r²SCAN-D4": 27.2, "LC-ωPBE-D3(BJ)": 38.8, "CCSD(T)": 39.7, "ωB97M-V in C-PCM": 27.2}, {"member": "OH⁻", "note": "Hydrolysis. The cluster's form has NH₃(Al) and OH(Al) in place of the named form's NH₂(Al) and OH₂(Al), since none was found that is clearly lower by ωB97M-V.", "ωB97M-V": 3.9, "PBE0-D3(BJ)": 3.4, "r²SCAN-D4": 7.4, "LC-ωPBE-D3(BJ)": 6.1, "CCSD(T)": 1.6, "ωB97M-V in C-PCM": 0.0}, {"member": "H₃O⁺ (hydrolysis)", "note": "Hydrolysis. The cluster's form has NH₃(Al) and OH(Al) in place of the named form's NH₂(Al) and OH₂(Al), since none was found that is clearly lower by ωB97M-V.", "ωB97M-V": 38.4, "PBE0-D3(BJ)": 37.1, "r²SCAN-D4": 38.9, "LC-ωPBE-D3(BJ)": 40.9, "CCSD(T)": 40.5, "ωB97M-V in C-PCM": 37.8}, {"member": "HF", "note": "Binding first. The cluster's form has NH₃(Al) and OH(Al) in place of the named form's NH₂(Al) and OH₂(Al), since none was found that is clearly lower by ωB97M-V.", "ωB97M-V": 33.5, "PBE0-D3(BJ)": 30.7, "r²SCAN-D4": 33.3, "LC-ωPBE-D3(BJ)": 35.7, "CCSD(T)": 34.9, "ωB97M-V in C-PCM": 31.8}, {"member": "H₃PO₄", "note": "Binding first. The cluster's form has NH₃(Al) and OH(Al) in place of the named form's NH₂(Al) and OH₂(Al), since none was found that is clearly lower by ωB97M-V.", "ωB97M-V": 43.4, "PBE0-D3(BJ)": 34.6, "r²SCAN-D4": 41.3, "LC-ωPBE-D3(BJ)": 44.7, "ωB97M-V in C-PCM": 28.7}, {"member": "HCl", "note": "Binding first. Its zero leaves out the coming together of Cl⁻ and H₃O⁺ from a dilute bath, whose free energy is +22 kJ/mol by ωB97M-V at 1 mol/L, from three waters round each. The cluster's form has NH₃(Al) and OH(Al) in place of the named form's NH₂(Al) and OH₂(Al), since none was found that is clearly lower by ωB97M-V.", "ωB97M-V": 43.5, "PBE0-D3(BJ)": 41.0, "r²SCAN-D4": 44.7, "LC-ωPBE-D3(BJ)": 43.0, "CCSD(T)": 44.0, "ωB97M-V in C-PCM": 39.5}, {"member": "HBr", "note": "Binding first. Its zero leaves out the coming together of Br⁻ and H₃O⁺ from a dilute bath, whose free energy is +25 kJ/mol by ωB97M-V at 1 mol/L, from three waters round each. The cluster's form has NH₃(Al) and OH(Al) in place of the named form's NH₂(Al) and OH₂(Al), since none was found that is clearly lower by ωB97M-V.", "ωB97M-V": 55.9, "PBE0-D3(BJ)": 56.6, "r²SCAN-D4": 61.0, "LC-ωPBE-D3(BJ)": 55.4, "ωB97M-V in C-PCM": 56.1}, {"member": "H₂O₂, as an oxidant", "note": "Oxidation in several steps. The cluster's form has NH₃(Al) and OH(Al) in place of the named form's NH₂(Al) and OH₂(Al), since none was found that is clearly lower by ωB97M-V.", "ωB97M-V": 150.7, "PBE0-D3(BJ)": 134.6, "r²SCAN-D4": 101.2, "LC-ωPBE-D3(BJ)": 175.5, "CCSD(T)": 152.7, "ωB97M-V in C-PCM": 140.2}, {"member": "Br₂, as an oxidant", "note": "Oxidation in several steps. The cluster's form has NH₃(Al) and OH(Al) in place of the named form's NH₂(Al) and OH₂(Al), since none was found that is clearly lower by ωB97M-V. Its record lists a doubt.", "ωB97M-V": 99.3, "PBE0-D3(BJ)": 91.7, "r²SCAN-D4": 93.7, "LC-ωPBE-D3(BJ)": 99.1, "ωB97M-V in C-PCM": 91.3}], "agreement": {"margin": 4.0, "all methods": {"on_each_member's_sign": {"agree": 8, "disagree": 0, "too_close_to_tell": 1}, "on_each_pair's_order": {"agree": 29, "disagree": 2, "too_close_to_tell": 5}}, "PBE0-D3(BJ) against ωB97M-V": {"on_each_member's_sign": {"agree": 8, "disagree": 0, "too_close_to_tell": 1}, "on_each_pair's_order": {"agree": 30, "disagree": 0, "too_close_to_tell": 6}, "mean_difference": -4.59, "mean_absolute_difference_as_percent_of_the_mean_size": 8.5, "mean_absolute_difference_in_changes_between_members_as_percent_of_their_mean_size": 12.6}, "r²SCAN-D4 against ωB97M-V": {"on_each_member's_sign": {"agree": 8, "disagree": 0, "too_close_to_tell": 1}, "on_each_pair's_order": {"agree": 33, "disagree": 0, "too_close_to_tell": 3}, "mean_difference": -6.02, "mean_absolute_difference_as_percent_of_the_mean_size": 14.9, "mean_absolute_difference_in_changes_between_members_as_percent_of_their_mean_size": 32.0}, "LC-ωPBE-D3(BJ) against ωB97M-V": {"on_each_member's_sign": {"agree": 8, "disagree": 0, "too_close_to_tell": 1}, "on_each_pair's_order": {"agree": 31, "disagree": 0, "too_close_to_tell": 5}, "mean_difference": 4.03, "mean_absolute_difference_as_percent_of_the_mean_size": 7.7, "mean_absolute_difference_in_changes_between_members_as_percent_of_their_mean_size": 14.7}, "ωB97M-V in C-PCM against ωB97M-V": {"on_each_member's_sign": {"agree": 8, "disagree": 0, "too_close_to_tell": 1}, "on_each_pair's_order": {"agree": 30, "disagree": 1, "too_close_to_tell": 5}, "mean_difference": -5.59, "mean_absolute_difference_as_percent_of_the_mean_size": 10.1, "mean_absolute_difference_in_changes_between_members_as_percent_of_their_mean_size": 12.6}, "CCSD(T) against ωB97M-V": {"on_each_member's_sign": {"agree": 5, "disagree": 0, "too_close_to_tell": 1}, "on_each_pair's_order": {"agree": 12, "disagree": 0, "too_close_to_tell": 3}, "mean_difference": 1.52, "mean_absolute_difference_as_percent_of_the_mean_size": 4.5, "mean_absolute_difference_in_changes_between_members_as_percent_of_their_mean_size": 5.7}}}, {"quantity": "the path's highest free energy above the separate reactants at 25 °C, in kJ/mol", "methods_and_checks": ["Each cluster is a free molecule, whose name gives the bond that breaks after a dash, or as atoms 1 and 2 of its SMILES, and one step's rate isn't a film's etch rate. The functionals' values are def2-TZVPD single points by PySCF 2.15.1, in SMD water unless another continuum is named, on B3LYP-D4's structures, which a learned potential proposed, and with B3LYP-D4's vibrations. Any CCSD(T) is Psi4 1.11's DLPNO, with MP2's correction to the basis limit and ωB97M-V's solvation. The separate reactants are the cluster alone, and the etchant with its waters, each at 1 mol/L but for water, which is pure. Every method's barrier is along the path whose top is the lowest found by ωB97M-V, though it may start from a minimum beside that path, and every method's highest free energy is on that same path, which needn't be the lowest by the other methods. These calculations missed their check against measurements. ωB97M-V's barriers are 13 kJ/mol (17%) off on average for molecules in water, and order 49 of 53 clearly different pairs rightly, but its differences are about as far off as the measured ones are large. Against films' etch rates it's 27 kJ/mol (30%) off for Si, Ge and their compounds, and 44 (54%) too low for metals' oxides. It orders only 24 of 35 clear pairs of films rightly, and wrongly makes nitride faster than silica in dilute HF, and Ge slower than Si in H₂O₂.", "A metal starts with at most four neighbours here, fewer than it has in many solids, and so may react far more easily than its film. Its levels include its uptake of water, which is taken to be fast, so they aren't like for like with a nonmetal's. It can take up only the case's own few waters, which it shares with any second metal, so it may still have too few.", {"for": ["OH⁻", "H₃O⁺ (hydrolysis)"], "about": "Water's own path also runs in such a bath, so a barrier above water's doesn't mean that this etchant slows the step."}, {"for": ["HCl", "HBr"], "about": "The etchant's parts start together, and the cost of bringing them together from a dilute bath is left out."}, {"for": ["H₂O₂, as an oxidant"], "about": "In our oxidations by peroxides, ωB97M-V is on average 14 kJ/mol (about 12% of the barrier) above CCSD(T) at 100 highest saddles whose O–O is over 1.7 Å, by up to 49, but on average level with it at 292 shorter ones. So a barrier with a long O–O is probably too high, and its choice between two mechanisms with unlike O–O lengths is unreliable."}, {"for": ["H₂O₂, as an oxidant", "Br₂, as an oxidant"], "about": "The products' complex is the lowest oxidised form that was found, which may lie further steps beyond the last saddle."}], "members": [{"member": "water", "ωB97M-V": 34.3, "PBE0-D3(BJ)": 31.9, "r²SCAN-D4": 26.2, "LC-ωPBE-D3(BJ)": 38.8, "CCSD(T)": 39.7, "ωB97M-V in C-PCM": 27.2}, {"member": "OH⁻", "ωB97M-V": -13.3, "PBE0-D3(BJ)": -6.1, "r²SCAN-D4": -12.5, "LC-ωPBE-D3(BJ)": -2.3, "CCSD(T)": -13.7, "ωB97M-V in C-PCM": -21.1}, {"member": "H₃O⁺ (hydrolysis)", "ωB97M-V": 31.7, "PBE0-D3(BJ)": 29.5, "r²SCAN-D4": 25.7, "LC-ωPBE-D3(BJ)": 37.6, "CCSD(T)": 35.6, "ωB97M-V in C-PCM": 22.3}, {"member": "HF", "ωB97M-V": 25.1, "PBE0-D3(BJ)": 22.5, "r²SCAN-D4": 16.1, "LC-ωPBE-D3(BJ)": 27.4, "CCSD(T)": 29.2, "ωB97M-V in C-PCM": 16.9}, {"member": "H₃PO₄", "ωB97M-V": 16.4, "PBE0-D3(BJ)": 8.7, "r²SCAN-D4": 3.9, "LC-ωPBE-D3(BJ)": 14.8, "ωB97M-V in C-PCM": 11.6}, {"member": "HCl", "ωB97M-V": 20.2, "PBE0-D3(BJ)": 21.1, "r²SCAN-D4": 21.3, "LC-ωPBE-D3(BJ)": 22.6, "CCSD(T)": 18.2, "ωB97M-V in C-PCM": 7.2}, {"member": "HBr", "ωB97M-V": 32.6, "PBE0-D3(BJ)": 36.2, "r²SCAN-D4": 37.1, "LC-ωPBE-D3(BJ)": 34.8, "ωB97M-V in C-PCM": 23.9}, {"member": "H₂O₂, as an oxidant", "ωB97M-V": 150.7, "PBE0-D3(BJ)": 134.6, "r²SCAN-D4": 96.4, "LC-ωPBE-D3(BJ)": 175.5, "CCSD(T)": 152.7, "ωB97M-V in C-PCM": 138.2}, {"member": "Br₂, as an oxidant", "ωB97M-V": 99.3, "PBE0-D3(BJ)": 91.7, "r²SCAN-D4": 93.7, "LC-ωPBE-D3(BJ)": 99.1, "ωB97M-V in C-PCM": 91.3}], "agreement": {"margin": 4.0, "all methods": {"on_each_member's_sign": {"agree": 7, "disagree": 0, "too_close_to_tell": 2}, "on_each_pair's_order": {"agree": 30, "disagree": 2, "too_close_to_tell": 4}}, "PBE0-D3(BJ) against ωB97M-V": {"on_each_member's_sign": {"agree": 9, "disagree": 0}, "on_each_pair's_order": {"agree": 31, "disagree": 0, "too_close_to_tell": 5}, "mean_difference": -2.99, "mean_absolute_difference_as_percent_of_the_mean_size": 11.9, "mean_absolute_difference_in_changes_between_members_as_percent_of_their_mean_size": 15.4}, "r²SCAN-D4 against ωB97M-V": {"on_each_member's_sign": {"agree": 8, "disagree": 0, "too_close_to_tell": 1}, "on_each_pair's_order": {"agree": 30, "disagree": 1, "too_close_to_tell": 5}, "mean_difference": -9.9, "mean_absolute_difference_as_percent_of_the_mean_size": 24.1, "mean_absolute_difference_in_changes_between_members_as_percent_of_their_mean_size": 31.7}, "LC-ωPBE-D3(BJ) against ωB97M-V": {"on_each_member's_sign": {"agree": 8, "disagree": 0, "too_close_to_tell": 1}, "on_each_pair's_order": {"agree": 32, "disagree": 0, "too_close_to_tell": 4}, "mean_difference": 5.7, "mean_absolute_difference_as_percent_of_the_mean_size": 13.0, "mean_absolute_difference_in_changes_between_members_as_percent_of_their_mean_size": 15.8}, "ωB97M-V in C-PCM against ωB97M-V": {"on_each_member's_sign": {"agree": 9, "disagree": 0}, "on_each_pair's_order": {"agree": 32, "disagree": 0, "too_close_to_tell": 4}, "mean_difference": -8.83, "mean_absolute_difference_as_percent_of_the_mean_size": 18.8, "mean_absolute_difference_in_changes_between_members_as_percent_of_their_mean_size": 5.6}, "CCSD(T) against ωB97M-V": {"on_each_member's_sign": {"agree": 6, "disagree": 0}, "on_each_pair's_order": {"agree": 14, "disagree": 0, "too_close_to_tell": 1}, "mean_difference": 2.17, "mean_absolute_difference_as_percent_of_the_mean_size": 6.5, "mean_absolute_difference_in_changes_between_members_as_percent_of_their_mean_size": 6.0}}}, {"quantity": "the free energy of the whole reaction with the neutral reagent, between separate molecules with no explicit water at 25 °C, in kJ/mol", "methods_and_checks": ["Each cluster is a free molecule, whose name gives the bond that breaks after a dash, or as atoms 1 and 2 of its SMILES, and one step's rate isn't a film's etch rate. The functionals' values are def2-TZVPD single points by PySCF 2.15.1, in SMD water unless another continuum is named, on B3LYP-D4's structures, which a learned potential proposed, and with B3LYP-D4's vibrations. Any CCSD(T) is Psi4 1.11's DLPNO, with MP2's correction to the basis limit and ωB97M-V's solvation. The separate reactants are the cluster alone, and the etchant with its waters, each at 1 mol/L but for water, which is pure.", "Against eight measured equilibria, ωB97M-V's net reactions are 28 kJ/mol (109%) too favourable for the four in which HF replaces a borate's OH, and 6 (47%) off on average for the rest.", {"for": ["HF"], "about": "Against the NBS tables (Wagman et al., J. Phys. Chem. Ref. Data 11, Suppl. 2, 1982), ωB97M-V in SMD hydrates a lone HF 14 kJ/mol (43%) too weakly, and a water 4 kJ/mol (16%) too strongly, which by itself makes the side with HF too high."}], "members": [{"member": "water", "note": "The form of [NH2][Al]([OH])([OH])<-[OH2] that is used has NH₃(Al) and OH(Al) in place of the named form's NH₂(Al) and OH₂(Al), since none was found that is clearly lower by ωB97M-V.", "ωB97M-V": 25.0, "PBE0-D3(BJ)": 29.3, "r²SCAN-D4": 26.3, "LC-ωPBE-D3(BJ)": 30.5, "CCSD(T)": 25.6, "ωB97M-V in C-PCM": 25.1}, {"member": "HF", "note": "The form of [NH2][Al]([OH])([OH])<-[OH2] that is used has NH₃(Al) and OH(Al) in place of the named form's NH₂(Al) and OH₂(Al), since none was found that is clearly lower by ωB97M-V.", "ωB97M-V": -31.3, "PBE0-D3(BJ)": -26.3, "r²SCAN-D4": -31.8, "LC-ωPBE-D3(BJ)": -26.1, "CCSD(T)": -31.8, "ωB97M-V in C-PCM": -29.3}, {"member": "H₃PO₄", "note": "The form of [NH2][Al]([OH])([OH])<-[OH2] that is used has NH₃(Al) and OH(Al) in place of the named form's NH₂(Al) and OH₂(Al), since none was found that is clearly lower by ωB97M-V.", "ωB97M-V": -12.4, "PBE0-D3(BJ)": -11.6, "r²SCAN-D4": -13.1, "LC-ωPBE-D3(BJ)": -10.0, "CCSD(T)": -13.6, "ωB97M-V in C-PCM": -18.1}, {"member": "HCl", "note": "The form of [NH2][Al]([OH])([OH])<-[OH2] that is used has NH₃(Al) and OH(Al) in place of the named form's NH₂(Al) and OH₂(Al), since none was found that is clearly lower by ωB97M-V.", "ωB97M-V": -12.5, "PBE0-D3(BJ)": -12.5, "r²SCAN-D4": -11.4, "LC-ωPBE-D3(BJ)": -8.8, "CCSD(T)": -12.3, "ωB97M-V in C-PCM": -9.4}, {"member": "HBr", "note": "The form of [NH2][Al]([OH])([OH])<-[OH2] that is used has NH₃(Al) and OH(Al) in place of the named form's NH₂(Al) and OH₂(Al), since none was found that is clearly lower by ωB97M-V.", "ωB97M-V": -11.6, "PBE0-D3(BJ)": -12.8, "r²SCAN-D4": -9.6, "LC-ωPBE-D3(BJ)": -8.8, "CCSD(T)": -11.2, "ωB97M-V in C-PCM": -8.4}, {"member": "H₂O₂, as an oxidant", "note": "The form of [NH2][Al]([OH])([OH])<-[OH2] that is used has NH₃(Al) and OH(Al) in place of the named form's NH₂(Al) and OH₂(Al), since none was found that is clearly lower by ωB97M-V. The form of N[O][Al]([OH])([OH])<-[OH2] that is used has NH₃(O) and OH(Al) in place of the named form's NH₂(O) and OH₂(Al), since none was found that is clearly lower by ωB97M-V.", "ωB97M-V": -91.8, "PBE0-D3(BJ)": -93.1, "r²SCAN-D4": -90.1, "LC-ωPBE-D3(BJ)": -94.6, "CCSD(T)": -93.2, "ωB97M-V in C-PCM": -97.8}, {"member": "Br₂, as an oxidant", "note": "The form of [NH2][Al]([OH])([OH])<-[OH2] that is used has NH₃(Al) and OH(Al) in place of the named form's NH₂(Al) and OH₂(Al), since none was found that is clearly lower by ωB97M-V.", "ωB97M-V": 34.6, "PBE0-D3(BJ)": 35.2, "r²SCAN-D4": 34.9, "LC-ωPBE-D3(BJ)": 35.7, "CCSD(T)": 38.4, "ωB97M-V in C-PCM": 37.9}], "agreement": {"margin": 4.0, "all methods": {"on_each_member's_sign": {"agree": 7, "disagree": 0}, "on_each_pair's_order": {"agree": 18, "disagree": 0, "too_close_to_tell": 3}}, "PBE0-D3(BJ) against ωB97M-V": {"on_each_member's_sign": {"agree": 7, "disagree": 0}, "on_each_pair's_order": {"agree": 18, "disagree": 0, "too_close_to_tell": 3}, "mean_difference": 1.17, "mean_absolute_difference_as_percent_of_the_mean_size": 6.0, "mean_absolute_difference_in_changes_between_members_as_percent_of_their_mean_size": 6.2}, "r²SCAN-D4 against ωB97M-V": {"on_each_member's_sign": {"agree": 7, "disagree": 0}, "on_each_pair's_order": {"agree": 18, "disagree": 0, "too_close_to_tell": 3}, "mean_difference": 0.743, "mean_absolute_difference_as_percent_of_the_mean_size": 3.5, "mean_absolute_difference_in_changes_between_members_as_percent_of_their_mean_size": 2.7}, "LC-ωPBE-D3(BJ) against ωB97M-V": {"on_each_member's_sign": {"agree": 7, "disagree": 0}, "on_each_pair's_order": {"agree": 18, "disagree": 0, "too_close_to_tell": 3}, "mean_difference": 2.56, "mean_absolute_difference_as_percent_of_the_mean_size": 10.7, "mean_absolute_difference_in_changes_between_members_as_percent_of_their_mean_size": 7.0}, "CCSD(T) against ωB97M-V": {"on_each_member's_sign": {"agree": 7, "disagree": 0}, "on_each_pair's_order": {"agree": 18, "disagree": 0, "too_close_to_tell": 3}, "mean_difference": 0.271, "mean_absolute_difference_as_percent_of_the_mean_size": 3.7, "mean_absolute_difference_in_changes_between_members_as_percent_of_their_mean_size": 4.1}, "ωB97M-V in C-PCM against ωB97M-V": {"on_each_member's_sign": {"agree": 7, "disagree": 0}, "on_each_pair's_order": {"agree": 18, "disagree": 0, "too_close_to_tell": 3}, "mean_difference": 0.0, "mean_absolute_difference_as_percent_of_the_mean_size": 10.7, "mean_absolute_difference_in_changes_between_members_as_percent_of_their_mean_size": 9.9}}}]}